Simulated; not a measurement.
{"what": "Decomposition of WCl6 in the gas", "formula": "WCl6", "about": "The first step by which one uncharged molecule falls into two, in the gas, which competes with atomic layer deposition. Routes of several steps, chains of radicals, reactions between molecules and those on surfaces weren't searched, and any of them can be far faster. The molecule is a precursor, a co-reactant or a possible by-product of a cycle that deposits a conductor, and may never have been made. Formulas show which atoms are joined, and no multiple bonds.", "method": {"program": "The DFT code, in Gaussian basis sets, with all electrons and scalar relativity (X2C), but for the values that are marked as in plane waves.", "search": "The learned potential OrbMol-v2 searched each species' shapes, conformers and spins. It also ranked the breaking of every bond outside a ring, and the usual eliminations, in which an atom or group moves through a ring of up to six to another that then leaves. It sought the saddles of up to six with low products. DFT followed the loss of each ligand from a metal, and what the potential found likeliest of the rest. Retro-ene steps, those that break two bonds of a ring, and most within one alkyl group weren't searched.", "structures": "The lowest few forms of each low spin, and the saddles, were relaxed in PBE0-D3(BJ), which also gave the harmonic vibrations. That used x2c-TZVPPall on C and H, and the energies' basis on other atoms.", "energies": "Single points on those structures, each with a search for lower electronic states, in x2c-TZVPPall (quadruple zeta from K on) with added diffuse functions, and with no counterpoise correction. Open shells are unrestricted, and so is a singlet where that lowers it. Each species has the spin that is lowest in ωB97M-V, which is the main method, and a saddle has the molecule's. ωB97M(2) is a double hybrid, which can fail badly for a partly filled d shell.", "CCSD(T)": "On restricted Hartree–Fock orbitals, in x2c-TZVPPall, plus MP2's change on going to x2c-QZVPPall with added diffuse functions. Hf to Hg instead have cc-pwCVTZ-PP and cc-pwCVQZ-PP, with core potentials. The valence is correlated, with any shells just under it. It isn't extrapolated to a complete basis.", "plane_waves": "Four functionals that are used on metals' surfaces are shown for comparison, and enter no rate. They are PAW single points on the same structures and spins, with 10 Å or more between periodic images, and cutoffs centred on 510 or 570 eV. RPBE has no dispersion, and optB88-vdW is close kin to rev-vdW-DF2, so their agreement shows little.", "thermal_terms": "An ideal gas of rigid rotors with unscaled harmonic vibrations, in one conformer. The entropy of modes under about 100 cm⁻¹ is damped by Grimme's formula. All the methods share these terms, and the spin–orbit shift.", "charges_and_bond_orders": "Intrinsic charges come from the DFT code's own form of intrinsic atomic orbitals, and bond orders are Wiberg–Mayer indices in similar orbitals.", "rates": "A channel with a saddle has transition-state theory's rate, with no tunnelling. One without is a rough ceiling, as no path was calculated: the equilibrium constant, times the rate at which its products would rejoin at every collision of hard spheres 5 Å across. That ceiling and kT/h cap every channel. A barrier to rejoining, a change of spin or the need to line up can make the real rate lower by powers of ten. Each is then slowed to 100 Pa of N2 by Lindemann and Hinshelwood's formula, with strong collisions and harmonic states. They're forward rates alone, and an error of 10 kJ/mol changes one 8-fold at 300 °C. The shared entropies' error can be tenfold too, and isn't in the spread."}, "check_against_measurements": "On 30 measured transition metals' bond enthalpies (nearly all to F, Cl or methyl, and none of them to Zr or Hf), ωB97M-V is off by a mean of 18 kJ/mol (4.8%), and passes the marks that were set beforehand. Against 5 measured rates of silanes' and aluminium alkyls' eliminations at high pressure, the rates were off by a mean factor of 18.1 in ωB97M-V, 19.8 in PBE0-D3(BJ) and 86.0 in r²SCAN-D4. As free-energy barriers, in ωB97M-V, 8 differences between them of over 0.2 eV (0.68 on average) were 29% off, and 100% had the right sign. So ωB97M-V missed our pass mark (tenfold, with differences under 50% off and 85% right in sign). No transition metal's rate was checked, nor the slowing at low pressure.", "searched": {"starts_of_the_molecule": 20, "channels_ranked_by_the_learned_potential": 2, "saddles_sought": 1, "saddles_that_it_found": 1}, "doubts": ["Some of these results are doubtful; see the notes after them."], "channels": [{"reaction": "WCl6 → WCl5 + Cl", "how": "a ligand leaves the metal", "products_less_the_molecule": {"enthalpy_at_298_K_kJ_per_mol": {"ωB97M-V": 183.0, "PBE0-D3(BJ)": 213.5, "r²SCAN-D4": 240.9, "ωB97M(2)": 205.3, "CCSD(T)": 196.2}, "agreement": "They agree on its sign, and span 58 kJ/mol, or 32% of ωB97M-V's.", "the_same_in_plane_waves": {"rev-vdW-DF2": 258.3, "r²SCAN+rVV10": 241.5, "optB88-vdW": 254.7, "RPBE": 215.8}, "spin–orbit_shift_within_those_kJ_per_mol (self-consistent two-component PBE0's)": -13.1, "PBE0-D3(BJ)_entropy_at_298_K_and_1_bar_J_per_mol_K": 158}, "ceiling_on_the_forward_rate_at_300_°C": {"log10_per_s_in_100_Pa_of_N2": {"ωB97M-V": 0.5, "PBE0-D3(BJ)": -1.7, "r²SCAN-D4": -4.0, "ωB97M(2)": -1.1, "CCSD(T)": -0.4}, "in_ωB97M-V": {"at_high_pressure": {"log10_per_s": 1.3, "Arrhenius_energy_kJ_per_mol": 180, "log10_of_the_prefactor_per_s": 17.7}, "log10_of_the_share_of_10_Pa_of_this_reactant_that_this_step_alone_would_split_at_equilibrium": -2.2}}}], "these_channels_together": {"conditions": "10 Pa of the vapour in 100 Pa of N2. In ωB97M-V at 300 °C the fastest is WCl6 → WCl5 + Cl, which has only a ceiling. It's for single molecules, with no oligomer counted.", "fastest_of_them_at_300_°C": "the same in every method", "log10_of_the_ceiling_on_the_forward_rate_per_s": {"100 °C": {"ωB97M-V": -7.5, "PBE0-D3(BJ)": -11.8, "r²SCAN-D4": -15.6, "ωB97M(2)": -10.6, "CCSD(T)": -9.3}, "200 °C": {"ωB97M-V": -2.4, "PBE0-D3(BJ)": -5.6, "r²SCAN-D4": -8.5, "ωB97M(2)": -4.7, "CCSD(T)": -3.7}, "300 °C": {"ωB97M-V": 0.5, "PBE0-D3(BJ)": -1.7, "r²SCAN-D4": -4.0, "ωB97M(2)": -1.1, "CCSD(T)": -0.4}, "400 °C": {"ωB97M-V": 2.3, "PBE0-D3(BJ)": 0.7, "r²SCAN-D4": -1.0, "ωB97M(2)": 1.1, "CCSD(T)": 1.6}}, "spread_across_methods_in_powers_of_ten": {"100 °C": 8.1, "200 °C": 6.1, "300 °C": 4.5, "400 °C": 3.3}, "°C_at_which_the_ceiling_on_the_forward_rate_reaches_0.01_per_s": {"ωB97M-V": 210, "PBE0-D3(BJ)": 290, "r²SCAN-D4": 365, "ωB97M(2)": 270, "CCSD(T)": 245}, "°C_at_which_WCl6 → WCl5 + Cl_alone_would_split_1%_of_10_Pa_of_its_reactant_at_equilibrium": {"ωB97M-V": 315, "PBE0-D3(BJ)": 415, "r²SCAN-D4": 505, "ωB97M(2)": 390, "CCSD(T)": 360}}, "species": [{"species": "WCl6", "spin_in_ωB97M-V": "singlet", "in_PBE0-D3(BJ)": {"ligands": [{"ligand": "Cl", "count": 6, "distances_Å": {"W–Cl": [2.282]}, "summed_bond_order": 0.94, "intrinsic_charge_e": -0.22}], "centre's_charge_e": {"intrinsic": 1.34, "Bader": 2.61}, "dipole_moment_D": 0.0, "highest_filled_level_eV": -9.13, "orbital_gap_eV": 4.0, "zero_point_energy_kJ_per_mol": 21.4, "entropy_at_298_K_J_per_mol_K": 414, "atoms_Å": "W 0.000 0.000 0.000; Cl -0.260 -0.416 -2.229; Cl 0.260 0.416 2.229; Cl -2.215 -0.432 0.340; Cl 2.215 0.432 -0.339; Cl 0.484 -2.202 0.355; Cl -0.484 2.202 -0.355"}}, {"species": "WCl5", "spin_in_ωB97M-V": "doublet", "spins_relaxed_in_DFT": ["doublet"], "in_PBE0-D3(BJ)": {"ligands": [{"ligand": "Cl", "count": 2, "distances_Å": {"W–Cl": [2.233]}, "summed_bond_order": 1.05, "intrinsic_charge_e": -0.21}, {"ligand": "Cl", "count": 1, "distances_Å": {"W–Cl": [2.219]}, "summed_bond_order": 1.07, "intrinsic_charge_e": -0.18}, {"ligand": "Cl", "count": 2, "distances_Å": {"W–Cl": [2.3]}, "summed_bond_order": 0.88, "intrinsic_charge_e": -0.32}], "centre's_charge_e": {"intrinsic": 1.24, "Bader": 2.3}, "atoms_Å": "W 0.000 0.000 0.000; Cl 1.933 -0.672 0.892; Cl -0.081 1.495 -1.637; Cl 0.130 -1.726 -1.515; Cl -0.127 1.657 1.590; Cl -1.848 -0.921 0.851"}}, {"species": "Cl", "spin_in_ωB97M-V": "doublet"}], "relaxed_again_in_plane_waves": {"method": "From the same search, relaxed in rev-vdW-DF2 with the spin held, and with vibrations by finite differences. Its entropy is harmonic, at 1 bar, with softer modes raised to 50 cm⁻¹.", "species": [{"species": "WCl6", "in_rev-vdW-DF2": {"spin": "singlet", "entropy_at_298_K_J_per_mol_K": 423, "wavenumbers_cm⁻¹_(imaginary_as_negative)": "88 88 88 163 163 163 194 194 194 316 317 357 357 357 391"}}]}, "notes_on_the_results": {"doubts": ["WCl5 has a degenerate ground state, whose spin–orbit lowering (about 13 kJ/mol to first order) is treated only roughly, and may be off by half or more. Every method shares that error."]}, "run_times": ["search over shapes, conformers and spins, with the learned potential OrbMol-v2, 2 runs (6 to 7 atoms): 17 to 30 s each on 4 vCPUs (AMD EPYC, Intel Xeon).", "rev-vdW-DF2 relaxations and vibrations in plane waves, in the DFT code (7 atoms): 608 s on 8 vCPUs (AMD EPYC).", "single points in four functionals in plane waves, in the DFT code, 4 runs (1 to 7 atoms): 73 to 276 s each on 8 vCPUs (AMD EPYC).", "PBE0-D3(BJ) relaxations and vibrations, in the DFT code (7 atoms): 467 s on 8 vCPUs (AMD EPYC).", "single points in four functionals, with PBE0's charges and bond orders, in the DFT code (7 atoms): 182 s on 8 vCPUs (Intel Xeon).", "survey of the ways to fall apart, with the learned potential OrbMol-v2 (7 atoms): 23 s on 4 vCPUs (Intel Xeon).", "PBE0 single points without and with spin–orbit coupling, in the DFT code, 3 runs (2 to 7 atoms): 3 to 139 s each on 4 vCPUs (AMD EPYC).", "CCSD(T) in a triple-zeta basis, and MP2 in a quadruple-zeta one, in the DFT code, 2 runs (6 to 7 atoms): 121 to 853 s each on 16 vCPUs (AMD EPYC).", "PBE0-D3(BJ) relaxations and vibrations, in the DFT code, 2 runs (1 to 6 atoms): 5 to 2,760 s each on 4 vCPUs (AMD EPYC).", "single points in four functionals, with PBE0's charges and bond orders, in the DFT code, 2 runs (1 to 6 atoms): 4 to 295 s each on 4 vCPUs (AMD EPYC).", "CCSD(T) in a triple-zeta basis, and MP2 in a quadruple-zeta one, in the DFT code (1 atoms): 3 s on 4 vCPUs (AMD EPYC).", "search for a saddle point, with the learned potential OrbMol-v2 (7 atoms): 68 s on 4 vCPUs (Intel Xeon)."]}